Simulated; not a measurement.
{"formula": "PmTiSbO6", "space_group": "P-31c", "property": "refractive index and optical absorption", "method": {"name": "r²SCAN by independent particles, moved to HSE06's gap, without excitons, local fields, phonons or spin–orbit coupling", "program": "our DFT code", "known_error": "We have no test with 4f electrons held in the core, and in our tests on 54 other crystals with direct gaps over 1.2 eV, it missed the refractive index measured below the gap by 3% on average."}, "notes": ["If p, d or f levels of Sb form a band edge, spin–orbit coupling mixes them, which can brighten a weak or forbidden transition, though not one that parity forbids. The 4f electrons of Pm are held in the core, so every transition from or to them is missing, and the real crystal can absorb light below these onsets.", "The onsets share the error of HSE06's gap. In our tests on 35 oxides of early transition metals to which it gave over 4 eV, HSE06's gap was always wider than the measured one, mostly an edge of absorption, by 1.0 eV on average.", "The remaining notes are on the crystal's structure and ground state.", "Pm is calculated as trivalent, with its 4f electrons held in the core, so their moment and levels are left out. Its PAW file is pslibrary's, regenerated with an added f projector that was set by agreement with VASP.", "The gap in r²SCAN is usually too narrow, but the 4f levels that are left out, above all Pr's and Tb's, can really lie inside a wide gap, and make the real one narrower still.", "The ground state's values with spin–orbit coupling are our DFT code's without it, plus the changes that VASP finds in r²SCAN, since our DFT code can't add it with our PAW files that hold 4f electrons in the core."], "values": {"refractive_index_at_long_wavelengths": 1.99, "electronic_permittivity": 3.97, "refractive_index_at_589_nm": 2.04, "refractive_index_at_589_nm_by_polarisation": {"across c": 2.07, "along c": 1.98}, "birefringence_at_long_wavelengths": 0.078, "birefringence_at_589_nm": 0.085, "abbe_number": 31, "onset_of_direct_absorption_at_1_per_μm_eV": 5.01, "onset_above_band_gap_eV": 0.21, "onset_of_direct_absorption_at_10_per_μm_eV": 5.17, "direct_absorption_at_589_nm_per_μm": 0, "efficiency_of_an_ideal_solar_cell_0.5_μm_thick_by_direct_absorption_percent": 0.0}, "structure": {"cell": {"a": 5.202, "c": 10.065}, "sites": [["Pm", "2b", 0, 0, 0], ["Ti", "2c", "1/3", "2/3", 0.25], ["Sb", "2d", "2/3", "1/3", 0.25], ["O", "12i", 0.002, 0.3698, 0.1421]], "relaxed_in": "r²SCAN", "starting_structure": "a calculated one from the Alexandria database"}, "ground_state": {"method": "r²SCAN", "program": "our DFT code", "energy_above_hull_meV_per_atom": 9, "magnetic_order_without_4f_moments": "none"}, "notes_on_the_results": {"notes": ["Every transition is moved up by 1.27 eV, which makes the least direct gap 4.86 eV, as in HSE06. The band gap in HSE06 is 4.80 eV, and without phonons nothing is absorbed between the two.", "The transition across r²SCAN's least direct gap, at Γ, is forbidden or nearly so: its Kane energy 2|p|²/m is under 0.01 eV. The first transition at that point whose mean Kane energy is 1 eV or more lies 0.41 eV higher.", "The polarisations' onsets lie close together: their spread, from where one reaches 1 per μm to where all do, is 0.02 eV.", "Up to 12 eV, the mean ε₂, smoothed by 0.1 eV, has peaks of 4.4 at 5.6 eV, 5.7 at 8.6 eV and 4.1 at 11.4 eV."]}, "run_times": {"this_property": ["Our DFT code, HSE06 single point with band energies (18 atoms, 32 k-points, bands at 1 k-point): 26 s on 16 vCPUs (Intel Xeon).", "Our DFT code, r²SCAN single point with independent-particle optics (18 atoms, 75 k-points, 146 bands, k·p interpolation between the k-points): 24 s on 4 vCPUs (AMD EPYC).", "Our DFT code, r²SCAN single point with independent-particle optics (18 atoms, 75 k-points, 1 k-point for the optics, 51 empty bands): 9 s on 4 vCPUs (AMD EPYC).", "Together these used 9.1 vCPU-minutes."]}}